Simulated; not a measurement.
{"formula": "AgPtF6", "space_group": "C2/c", "property": "relaxed structure and formation energy", "method": {"name": "r²SCAN", "program": "our DFT code", "known_error": "On oxides and halides in our tests, it missed measured formation enthalpies by 0.07 eV per atom and volumes by 1% on average. Its competing phases and elements may have used any of our builds. Put on one zero, their energies agreed within 0.13 meV per atom in nine of ten, but about one magnetic run in fifty ended in another state."}, "notes": ["A learned potential took the relaxation's first steps, and DFT finished it. No distortion of lower symmetry was looked for, except any that an order of spins or orbitals brings, so the crystal may be unstable against one.", "The values with spin–orbit coupling rest on a further run, with no atom moved and the spins started along c. All the others leave it out. In our tests on six compounds, our DFT code and VASP differed by 0.01 eV per atom on average in the coupling's effect on the formation energy.", "The hull is built from a list of measured and predicted phases of these elements, in the same method. Most of those were relaxed by a learned potential and then loosely by DFT, which in a few left the potential's cell as it was.", "In our tests the cohesive energies of 22 transition metals missed by 0.4 eV per atom on average, and a compound carries its elements' errors in proportion.", "A label such as F1 counts that element's sites, in the structure's order.", "The formation energy is relative to fcc Ag, fcc Pt and F₂ molecules.", "Its gap is called direct or indirect in the zone of the magnetic cell, which is twice as large as the crystal's primitive cell and folds its bands.", "r²SCAN can choose the wrong magnetic order, or give one to a crystal that really has none."], "caution": "Some of these results are doubtful; see the notes after them.", "values": {"formation_energy_eV_per_atom": -1.47, "energy_above_hull_meV_per_atom": 8, "cohesive_energy_eV_per_atom": 3.2, "band_gap_eV": 0.2, "gap_is_direct": false, "least_direct_gap_eV": 0.22, "density_g_per_cm3": 6.41, "volume_Å3_per_atom": 13.5, "magnetic_order": "antiferromagnetic", "kind_of_order_is_decided_in_this_method": false, "net_moment_μB_per_formula_unit": 0.0, "formation_energy_with_spin_orbit_eV_per_atom": -1.492, "band_gap_with_spin_orbit_eV": 0.2, "dimensions_of_bonding": 3, "is_polar": false, "nearest_neighbours_Å": {"Pt–F": 1.93, "Ag–F": 2.16}, "neighbours": {"Ag": "6 F (2 at 2.16, 2 at 2.19 and 2 at 2.42 Å) [AgF₆ octahedron, uneven bonds, angles 82 to 99°]", "Pt": "6 F (4 at 1.93 and 2 at 1.94 Å) [PtF₆ octahedron]", "F1": "1 Pt at 1.93 Å and 1 Ag at 2.42 Å (Pt–F–Ag 134°)", "F2": "1 Pt at 1.94 Å and 1 Ag at 2.16 Å (Pt–F–Ag 133°)", "F3": "1 Pt at 1.93 Å and 1 Ag at 2.19 Å (Pt–F–Ag 127°)"}, "shortest_distances_of_other_pairs_Å": {"Ag–Pt": 3.68}, "lowest_mixture_of_other_formulas": [{"formula": "PtF4", "space_group": "Fdd2", "share_of_atoms": 0.625, "formation_energy_eV_per_atom": -1.44, "structure_is_from": "the Materials Project"}, {"formula": "AgF2", "space_group": "Pbca", "share_of_atoms": 0.375, "formation_energy_eV_per_atom": -1.328, "structure_is_from": "the Materials Project"}], "energy_above_that_mixture_meV_per_atom": -72}, "structure": {"cell": {"a": 4.937, "b": 8.84, "c": 9.95, "beta": 95.88}, "sites": [["Ag", "4e", 0, 0.3196, 0.25], ["Pt", "4a", 0, 0, 0], ["F", "8f", 0.1266, 0.1581, 0.8881], ["F", "8f", 0.1639, 0.1459, 0.3872], ["F", "8f", 0.1661, 0.4964, 0.88]], "relaxed_in": "r²SCAN", "before_relaxation": {"source": "a calculated one from the Alexandria database", "space_group": "P-31c", "cell": {"a": 5.2, "c": 10}, "sites": [["Ag", "2c", "1/3", "2/3", 0.25], ["Pt", "2b", 0, 0, 0], ["F", "12i", 0.0202, 0.3156, 0.6139]]}}, "notes_on_the_results": {"notes": ["The crystal's relaxation began in space group P-31c with 16 atoms in the primitive cell, and didn't keep that symmetry.", "Through its 6 F, Ag shares corners with 6 Pt. Through its 6 F, Pt shares corners with 6 Ag.", "The crystal lies 8 meV per atom above another structure of this formula, one built by analogy with a form of CuPtF₆, in space group P-1. That structure has a formation energy of −1.478 eV per atom and 13.6 Å³ per atom, and is listed with 16 atoms in its primitive cell. On its own mesh of k-points, that structure's gap is 0.3 eV in r²SCAN (a full calculation may find another magnetic order, and a gap that differs by about 1 eV).", "The magnetic order is undecided, since the states that were compared may fill their orbitals differently.", "Against the structure on which the magnetic orders were first compared, the lowest one's relaxation strains the crystal by up to 6.1% and shifts atoms by up to 0.16 Å.", "Spin–orbit coupling changes the gap by at most a third, and on average narrows the direct gaps by under a third of the least one, so the bands are taken not to be inverted by it. Its band edges weren't searched for again with spin–orbit coupling, so its gap with that may be too wide.", "Without a U, the gap in r²SCAN of a compound with moments on an open d shell can be several times too narrow."]}, "run_times": {"relaxation_and_ground_state": ["The learned potential PET-MAD, first guess at the structure, which DFT may not use (16 atoms): 11 s on 4 vCPUs (AMD EPYC).", "Our DFT code, r²SCAN single point, 3 runs (16 atoms): from 11 s (48 k-points, spin-polarised) to 14 s (108 k-points, spin-polarised, light settings) on 4 vCPUs (AMD EPYC), summing to 38 s.", "Our DFT code, r²SCAN single point, 16 runs (spin-polarised): from 7 s (16 atoms, 192 k-points, light settings) to 38 s (32 atoms, 250 k-points) on 16 vCPUs (AMD EPYC), summing to 4.4 min.", "Our DFT code, r²SCAN relaxation, 2 runs (spin-polarised): 18 s (16 atoms, 256 k-points, 7 steps) and 96 s (32 atoms, 250 k-points, 10 steps) on 16 vCPUs (AMD EPYC).", "Our DFT code, r²SCAN single point with band energies, 3 runs (32 atoms, spin-polarised): from 15 s (45 k-points, bands at 11 k-points) to 69 s (250 k-points, bands at 86 k-points) on 16 vCPUs (AMD EPYC), summing to 2.2 min.", "Our DFT code, r²SCAN+SOC single point with band energies (32 atoms, 45 k-points, bands at 11 k-points): 67 s on 16 vCPUs (AMD EPYC).", "Together these used 2.6 vCPU-hours."]}}